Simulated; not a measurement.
{"material": "amorphous SiO₂/largely crystalline HfO₂ with an oxide layer of 50% B and 50% Sc, at 10.9×10¹⁴ cations/cm²", "family": "thinner and thicker dipole layers between amorphous silica and largely crystalline hafnia", "design": {"dopant": "Sc", "codopant": "B", "share": 50, "cations": 12}, "added_cations_1e14_per_cm2": {"B": 5.44, "Sc": 5.44}, "method": "Learned potentials made this structure. NEP89 quenched the two films, and PET-MAD relaxed them, and then, with every mass set to 25 u, melted the middle of the stack at 5000 K, held it at 3200 K for 4.5 ps, cooled it to 1400 K in 9 ps and then to 100 K, and relaxed it. r²SCAN at 500 eV (PAW, Γ point, dipole correction) then relaxed it for up to 12 steps, towards 0.12 eV/Å. Atoms tagged 0 stayed where the potentials put them, and those tagged 2 moved as one body. The undoped stacks' and crystalline oxides' values were calculated beforehand in the DFT code, with the same PAW files. A threshold shift is the vacuum step of a blank, which is the same stack with a layer of HfO₂, less this stack's. The blank's layer has as many cations as this one. What HSE06 adds to the blank is taken from a blank with eight. No cell was tested for whether bonds still join the silica to the hafnia.", "check_against_measurements": "At this dose the method failed its check. With La, Al and Y, mean shifts from the blank were 0.37 V off, where predicting no shift gives 0.29, though the three came out in the measured order. From the stack with no layer, which wasn't the check's zero, they were 0.20 V off. The measured values were interpolated or scaled from other doses, and the other elements and quantities are unchecked at this one. No measured shift was compared for B. Measured with Sc alone, in other stacks: −0.05 V for a whole film of its oxide, with fixed charge taken out (Adachi et al., ECS Transactions 11(4), 157, 2007).", "limits": "There is no silicon channel, gate metal or fixed charge, and the layer was put at the interface by hand. The potentials have no explicit long-range electrostatics. PET-MAD's energies favour large dipoles more than r²SCAN's do, so it probably exaggerates differences between layers. The slab's free faces can set its gap. The melt's height is fixed by an assumed volume for each oxide, which the added thickness mostly repeats.", "note": "This is one small glass. Its step scatters from glass to glass by 0.6 to 1.2 V, depending on the layer, so only the mean of many is a prediction. A state's shares are as the DFT code divides it among the atoms, and another division would give other shares.", "zero_of_the_shifts": "The blank only adds HfO₂ to HfO₂, which should shift nothing, yet its vacuum step lies 0.41 ± 0.05 V from that of the stack with no layer, for an unknown cause. So the zero of these shifts is unsure by about that much, and those from the blank were mostly more negative than the measured ones. This layer's mean shift is negative from the blank and positive from the stack with no layer, so the calculation doesn't show which way it moves a threshold.", "threshold_shift_of_all_cells_V": {"mean": -0.246, "standard_error": 0.081, "cells": 127, "mean_from_the_stack_with_no_layer": 0.161}, "r2SCAN": {"vacuum_step_hafnia_less_silica_eV": -2.783, "slab_gap_eV": 3.552, "highest_filled_state_shares": {"O": 0.95, "Si": 0.03, "Hf": 0.0, "Sc": 0.02, "B": 0.0}, "lowest_empty_state_shares": {"O": 0.38, "Si": 0.0, "Hf": 0.55, "Sc": 0.07, "B": 0.0}, "threshold_shift_V": 0.937, "largest_force_left_eV_per_angstrom": 0.474, "dopants": {"B": {"effective_coordination_number": 2.97, "oxygen_bond_angstrom": 1.368, "share_of_its_oxygens_on_Si": 0.33, "share_of_its_oxygens_on_Hf": 0.13}, "Sc": {"effective_coordination_number": 4.58, "oxygen_bond_angstrom": 2.06, "share_of_its_oxygens_on_Si": 0.42, "share_of_its_oxygens_on_Hf": 0.5}}, "Si_O_Si_bridges": 40, "oxygens_on_one_Si": 16, "O_O_bonds": 0}, "structure_from_the_learned_potentials": {"cell_angstrom": [10.5, 10.5, 30.0], "elements": "O O Si O O O O Si Si O O Si O O O Si O O Si Si Si O O Si O O O Si O O Si Si O O O O O Si Si O O O Si Si O O Si O O Si O O O O O O O O O Si O Si Si O O O O Si Si O O Si O Hf O Hf O Hf Hf O O Hf Hf O O O O Hf O O O O O O O Hf O Hf O Hf O Hf O O Hf O O Hf O O O Hf O Hf O O O O O Hf O O O Hf O O O O Hf Hf O Hf Hf Hf O O O Hf O O O O O Hf Sc Sc Sc O O O B B Sc O O O O O O O B O O O B O Sc O Sc O O B B O", "tags": "011101000101001110010010000011001100010010101110111010100001101011110111112211121121222211222112111112122111222222221111121112121221121222211222111111111111111111111111111111", "positions_angstrom": [[2.293, 9.936, 7.321], [7.772, 0.498, 10.174], [5.129, 7.604, 12.168], [2.622, 5.403, 11.003], [10.026, 10.475, 7.526], [8.507, 5.809, 15.772], [7.614, 9.796, 6.217], [3.198, 8.731, 6.727], [0.568, 2.601, 8.794], [2.907, 8.328, 17.315], [9.346, 1.275, 5.429], [3.959, 10.431, 11.734], [1.461, 1.271, 8.802], [9.196, 4.045, 5.561], [4.477, 2.813, 14.77], [6.671, 6.122, 9.879], [6.49, 8.083, 12.973], [6.15, 9.936, 8.373], [1.002, 10.329, 8.22], [7.905, 4.145, 11.603], [3.392, 6.002, 7.603], [3.493, 7.612, 7.879], [7.405, 4.808, 12.974], [0.441, 7.893, 5.926], [5.853, 1.203, 6.411], [0.282, 7.858, 7.568], [1.754, 5.787, 7.669], [6.083, 5.442, 6.868], [8.096, 6.87, 10.083], [4.202, 0.888, 13.041], [0.398, 6.431, 8.378], [9.341, 2.633, 6.35], [6.813, 4.591, 10.431], [3.884, 3.13, 10.723], [2.081, 8.043, 5.654], [0.166, 2.857, 7.252], [4.703, 9.292, 6.245], [3.014, 4.214, 9.923], [6.062, 10.117, 6.756], [10.09, 9.16, 5.345], [1.535, 6.203, 12.941], [6.029, 2.026, 8.872], [4.484, 6.556, 14.776], [9.2, 10.286, 6.121], [0.823, 9.508, 9.649], [1.532, 3.72, 9.421], [0.912, 10.129, 11.156], [9.614, 5.577, 7.783], [0.786, 9.028, 12.345], [4.152, 3.845, 15.984], [9.677, 2.39, 9.587], [6.267, 6.156, 8.311], [4.411, 6.504, 13.151], [4.55, 5.86, 6.402], [2.424, 0.253, 11.305], [10.116, 6.56, 5.414], [7.469, 5.895, 6.095], [5.995, 3.833, 6.872], [8.076, 2.392, 7.33], [6.263, 0.563, 9.557], [4.12, 8.847, 12.028], [9.087, 5.544, 6.206], [8.945, 1.501, 10.718], [3.85, 4.76, 8.572], [9.314, 6.989, 12.412], [9.337, 4.755, 11.103], [5.545, 6.932, 10.766], [9.419, 6.376, 10.936], [6.465, 2.39, 7.354], [0.729, 7.842, 14.429], [0.221, 6.639, 9.958], [10.046, 5.736, 16.366], [6.259, 7.368, 17.769], [10.032, 3.434, 18.937], [4.652, 0.501, 22.645], [8.144, 1.763, 24.224], [1.161, 2.103, 18.769], [1.332, 5.897, 20.519], [2.933, 3.238, 19.287], [6.39, 2.914, 24.653], [4.684, 4.225, 19.128], [6.572, 8.535, 19.341], [9.89, 4.349, 23.122], [9.87, 2.029, 20.628], [4.652, 5.751, 22.64], [9.897, 0.473, 24.599], [1.141, 0.506, 22.641], [4.646, 7.011, 24.222], [2.919, 4.54, 21.045], [8.058, 9.942, 18.756], [9.9, 8.164, 24.651], [8.148, 8.479, 22.838], [4.649, 8.478, 22.833], [6.369, 1.729, 20.157], [1.361, 4.598, 19.065], [4.645, 1.763, 24.224], [4.693, 9.426, 19.227], [4.751, 5.573, 20.586], [9.876, 9.949, 20.844], [6.857, 5.727, 16.919], [4.175, 1.593, 18.69], [1.142, 1.764, 24.223], [3.977, 8.045, 15.22], [1.141, 3.23, 22.832], [1.143, 7.014, 24.218], [1.252, 10.033, 18.774], [0.522, 5.624, 15.071], [9.964, 8.6, 18.519], [6.401, 0.473, 24.596], [4.644, 3.225, 22.83], [2.894, 5.721, 24.584], [9.897, 9.601, 23.125], [8.14, 5.757, 22.641], [2.893, 4.344, 23.119], [8.142, 3.23, 22.834], [1.136, 5.754, 22.638], [6.461, 4.525, 21.085], [2.797, 9.822, 20.965], [6.523, 9.859, 21.008], [8.215, 0.786, 20.461], [6.198, 6.997, 20.551], [2.894, 8.161, 24.65], [2.853, 1.845, 20.778], [4.63, 0.597, 20.464], [9.853, 4.881, 20.666], [6.395, 5.721, 24.597], [0.861, 7.649, 19.7], [6.394, 8.163, 24.655], [2.748, 8.62, 19.261], [6.4, 9.596, 23.127], [8.152, 0.506, 22.643], [1.051, 0.75, 20.499], [7.958, 5.774, 20.43], [6.393, 4.348, 23.124], [3.069, 3.127, 16.994], [9.892, 2.915, 24.651], [2.894, 0.472, 24.592], [8.146, 7.011, 24.226], [2.893, 2.913, 24.649], [7.684, 4.818, 18.672], [8.0, 8.412, 14.704], [1.146, 8.481, 22.828], [9.891, 5.722, 24.594], [2.897, 9.597, 23.125], [3.928, 2.906, 12.655], [7.953, 6.572, 13.795], [2.313, 1.112, 17.204], [6.318, 1.311, 16.769], [10.195, 7.065, 17.312], [5.614, 4.093, 16.761], [3.492, 8.855, 16.218], [0.932, 6.523, 14.104], [5.057, 0.791, 15.039], [0.07, 10.054, 14.384], [2.384, 3.984, 12.93], [3.664, 5.32, 15.463], [3.59, 10.256, 16.103], [10.059, 4.345, 17.198], [6.384, 10.118, 14.35], [0.81, 0.961, 16.08], [2.17, 5.165, 12.297], [10.158, 0.656, 11.403], [9.731, 9.843, 16.706], [8.128, 2.529, 11.69], [6.978, 8.94, 14.054], [8.523, 7.552, 19.574], [6.054, 2.677, 18.345], [3.216, 6.877, 20.154], [8.118, 0.626, 17.092], [8.473, 2.053, 18.44], [5.103, 0.301, 10.643], [0.503, 8.957, 13.672], [0.064, 10.389, 15.706], [6.034, 6.334, 15.163]]}, "structure_after_r2SCAN": {"cell_angstrom": [10.5, 10.5, 30.0], "elements": "O O Si O O O O Si Si O O Si O O O Si O O Si Si Si O O Si O O O Si O O Si Si O O O O O Si Si O O O Si Si O O Si O O Si O O O O O O O O O Si O Si Si O O O O Si Si O O Si O Hf O Hf O Hf Hf O O Hf Hf O O O O Hf O O O O O O O Hf O Hf O Hf O Hf O O Hf O O Hf O O O Hf O Hf O O O O O Hf O O O Hf O O O O Hf Hf O Hf Hf Hf O O O Hf O O O O O Hf Sc Sc Sc O O O B B Sc O O O O O O O B O O O B O Sc O Sc O O B B O", "tags": "011101000101001110010010000011001100010010101110111010100001101011110111112211121121222211222112111112122111222222221111121112121221121222211222111111111111111111111111111111", "positions_angstrom": [[2.293, 9.936, 7.321], [7.78, 0.543, 10.2], [5.314, 7.552, 12.11], [2.781, 5.425, 10.912], [10.026, 10.475, 7.526], [8.803, 5.798, 15.738], [7.614, 9.796, 6.217], [3.198, 8.731, 6.727], [0.568, 2.601, 8.794], [3.188, 8.146, 16.926], [9.346, 1.275, 5.429], [3.978, 10.29, 11.659], [1.461, 1.271, 8.802], [9.196, 4.045, 5.561], [4.71, 2.804, 14.352], [6.779, 6.118, 9.842], [6.696, 8.034, 12.925], [6.15, 9.936, 8.373], [1.002, 10.329, 8.22], [8.023, 4.191, 11.658], [3.392, 6.002, 7.603], [3.493, 7.612, 7.879], [7.619, 4.912, 13.042], [0.441, 7.893, 5.926], [5.853, 1.203, 6.411], [0.282, 7.858, 7.568], [1.754, 5.787, 7.669], [6.083, 5.442, 6.868], [8.204, 6.866, 10.053], [4.072, 0.737, 12.982], [0.398, 6.431, 8.378], [9.341, 2.633, 6.35], [6.921, 4.624, 10.494], [3.815, 3.015, 10.623], [2.081, 8.043, 5.654], [0.166, 2.857, 7.252], [4.703, 9.292, 6.245], [3.015, 4.186, 9.865], [6.062, 10.117, 6.756], [10.09, 9.16, 5.345], [1.888, 6.408, 12.816], [6.029, 2.026, 8.872], [4.837, 6.433, 14.664], [9.2, 10.286, 6.121], [0.79, 9.469, 9.594], [1.505, 3.736, 9.433], [0.919, 10.104, 11.069], [9.614, 5.577, 7.783], [0.819, 8.946, 12.189], [4.473, 3.694, 15.681], [9.678, 2.413, 9.596], [6.267, 6.156, 8.311], [4.785, 6.322, 13.053], [4.55, 5.86, 6.402], [2.464, 0.149, 11.188], [10.116, 6.56, 5.414], [7.469, 5.895, 6.095], [5.995, 3.833, 6.872], [8.076, 2.392, 7.33], [6.284, 0.565, 9.547], [4.226, 8.733, 12.026], [9.087, 5.544, 6.206], [8.968, 1.526, 10.738], [3.85, 4.76, 8.572], [9.422, 7.052, 12.405], [9.449, 4.791, 11.144], [5.679, 6.992, 10.669], [9.512, 6.404, 10.931], [6.465, 2.39, 7.354], [0.832, 7.875, 14.331], [0.305, 6.643, 9.961], [10.402, 5.573, 16.129], [6.203, 6.437, 18.153], [10.272, 3.223, 18.489], [5.057, 0.261, 22.195], [8.549, 1.523, 23.774], [1.517, 1.905, 18.404], [1.744, 5.673, 20.096], [3.286, 3.047, 18.905], [6.795, 2.674, 24.203], [5.107, 3.89, 18.728], [6.9, 8.182, 19.139], [10.295, 4.109, 22.672], [10.188, 1.787, 20.195], [5.056, 5.511, 22.19], [10.302, 0.232, 24.148], [1.545, 0.266, 22.191], [5.051, 6.77, 23.771], [3.362, 4.35, 20.588], [8.266, 9.558, 18.29], [10.304, 7.924, 24.201], [8.552, 8.239, 22.388], [5.054, 8.238, 22.383], [6.712, 1.446, 19.741], [1.687, 4.375, 18.661], [5.05, 1.523, 23.774], [5.093, 9.134, 18.817], [5.235, 5.426, 20.032], [10.226, 9.682, 20.238], [7.14, 5.323, 16.816], [4.493, 1.288, 18.301], [1.546, 1.524, 23.773], [4.373, 7.967, 14.93], [1.546, 2.99, 22.382], [1.548, 6.774, 23.768], [1.735, 9.881, 18.382], [0.773, 5.58, 14.768], [10.343, 8.417, 18.252], [6.805, 0.233, 24.146], [5.049, 2.985, 22.379], [3.298, 5.481, 24.134], [10.302, 9.361, 22.675], [8.544, 5.516, 22.191], [3.297, 4.104, 22.669], [8.546, 2.99, 22.384], [1.54, 5.514, 22.188], [6.868, 4.288, 20.611], [3.219, 9.59, 20.553], [6.907, 9.611, 20.588], [8.576, 0.539, 19.896], [6.726, 6.841, 20.592], [3.299, 7.921, 24.2], [3.22, 1.629, 20.391], [4.972, 0.329, 20.048], [10.263, 4.643, 20.335], [6.8, 5.481, 24.147], [1.257, 7.496, 19.434], [6.799, 7.923, 24.205], [3.133, 8.381, 18.872], [6.804, 9.356, 22.677], [8.557, 0.266, 22.193], [1.419, 0.578, 20.057], [8.389, 5.52, 20.089], [6.798, 4.108, 22.674], [3.449, 2.908, 16.672], [10.296, 2.675, 24.201], [3.299, 0.232, 24.142], [8.55, 6.771, 23.775], [3.298, 2.673, 24.199], [8.342, 4.382, 18.338], [7.907, 8.685, 14.874], [1.551, 8.241, 22.377], [10.295, 5.482, 24.144], [3.302, 9.357, 22.674], [3.651, 2.717, 12.501], [8.156, 6.643, 13.851], [2.649, 0.864, 16.932], [6.566, 0.983, 16.363], [10.707, 6.821, 17.125], [6.015, 3.748, 16.359], [3.814, 8.748, 15.894], [1.168, 6.595, 13.937], [5.283, 0.78, 14.67], [0.041, 10.04, 14.141], [2.338, 4.055, 12.837], [4.004, 5.232, 15.386], [3.942, 10.125, 15.811], [10.474, 4.073, 16.738], [6.585, 10.304, 13.714], [1.212, 0.795, 15.721], [2.323, 5.254, 12.195], [10.208, 0.662, 11.373], [10.191, 9.652, 16.513], [8.227, 2.572, 11.758], [7.082, 9.07, 13.864], [8.839, 7.236, 19.088], [6.339, 2.262, 17.922], [3.61, 6.639, 19.721], [8.295, 0.072, 16.54], [8.813, 1.599, 17.973], [5.136, 0.248, 10.636], [0.544, 8.93, 13.503], [0.371, 10.285, 15.46], [6.353, 6.292, 15.22]]}, "run_times": ["melt and quench of 2 cells with the learned potential PET-MAD, 64 runs (174 atoms): 3,039 to 5,379 s each on 4 vCPUs (AMD EPYC).", "r²SCAN relaxation, 127 runs (174 atoms): 98 to 826 s each on 16 vCPUs (AMD EPYC, Intel Xeon).", "HSE06 single point, 4 runs (174 atoms): 584 to 919 s each on 16 vCPUs (AMD EPYC, Intel Xeon)."]}